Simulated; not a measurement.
{"film": "amorphous In–Ga–Zn oxide (In:Ga:Zn = 2:1:2)", "defect": "none", "method": "Plane-wave PAW DFT in VASP 6.6.1, with the potentials In_d, Ga_d_GW, Zn, O and H, at 450 eV, in a periodic amorphous cell of about 72 metal atoms, made self-consistent at the one k-point (¼, ¼, ¼). Each run begins with a rough one in PBEsol, which in a charged cell gives a BRMIX warning, as it starts from neutral atoms. Every run is a single point at a structure that r²SCAN relaxed in our DFT code, in a cell that a learned potential had quenched. r²SCAN and LAK are meta-GGAs, and HSE06 is a screened hybrid. A quadrupole coupling, as NMR sees it, is C_Q = eQV_zz/h, where V_zz is the largest principal value in size of the electric field gradient at the nucleus, with the atoms at rest and no spin. η is that tensor's asymmetry, from 0 to 1, and near 1 the sign of C_Q means little. Q is 2.85783 for ²H, −25.58 for ¹⁷O, 772 for ¹¹⁵In, 107 for ⁷¹Ga and 122 for ⁶⁷Zn, in mb (Pyykkö, Mol. Phys. 116, 1328, 2018), the last good to 8%. The cores are frozen, so their polarisation is left out. Semicore r²SCAN frees the s and p shells under the metals' d shells, with their _sv_GW potentials at 520 eV. In, Ga and Zn count as bonded to O within 2.65, 2.35 and 2.5 Å, and to H within 2.45, 2.2 and 2.25, and H to O within 1.3.", "film's_making": "The film is modelled by 7 cubic, periodic and stoichiometric cells of 161 atoms, with no surface and no hydrogen of their own. A learned potential cooled each from a melt, at 10 K/ps from 1,900 to 700 K, at no pressure. 1 more of this film's cells was dropped for beginning to crystallise. r²SCAN relaxed the cells to zero pressure, though a cube keeps a shear stress of about 1 GPa, and aged them: it put a vacancy (neutral, and +2) or a proton at each O, or a hydride beside each metal atom, relaxed, undid that and relaxed again, and kept any form that was over 0.04 eV lower with no O–O or metal–metal bond. A wider search can still find lower ones. A sputtered or ALD film isn't made so, and its structure may differ.", "known_errors": "Against PySCF's r²SCAN with all electrons in 11 small molecules, the gradients at In, Ga and Zn were on average 10 to 12% too small with the usual potentials, and 2 to 4% with semicore ones, which free the next s and p shells. With either they were about 4% too small at O, and 3% too large at H. In four cells of amorphous InGaZnO₄, semicore potentials raised In's by 10%, Ga's by 9% and Zn's by 4%. No value here is corrected for that. In five defects' cells with the usual potentials, a cutoff of 600 eV or four k-points moved an element's in r²SCAN by under 1% on average. No larger cell was tried, and no second code has repeated a film.", "lab_check": "Against seven measured couplings of Zn, Ga and O in crystalline oxides and hydroxides, r²SCAN's median miss was 20%, which misses our bar of 15%, LAK's 20% and HSE06's 18%. r²SCAN's were 20 to 26% too small at three Ga, 43% at the one Zn, and up to 17% too large at three O. With semicore potentials, which we tried afterwards, its median miss was 18%. We found none at In or H, or in a film.", "series": "Quadrupole couplings: perfect cells of amorphous In–Ga–Zn oxide (In:Ga:Zn = 2:1:2)", "cell": {"name": "cell 5", "atoms": "In28 Ga14 Zn28 O91", "side_Å": 12.76, "film's_density_g/cm³": 6.03}, "¹¹⁵In": {"columns": "the atom (and its neighbours), its shortest and longest bonds in Å, C_Q in MHz in r²SCAN, LAK, HSE06 and semicore r²SCAN, and η in r²SCAN", "rows": ["0 (5 O) 2.11 2.26 247 242 261 268 0.57", "1 (5 O) 2.08 2.22 172 170 182 183 0.35", "2 (5 O) 2.03 2.21 226 224 236 246 0.85", "3 (7 O) 2.13 2.58 -96 -95 -101 -108 0.83", "4 (5 O) 2.04 2.22 110 110 116 129 0.29", "5 (6 O) 2.04 2.30 -145 -144 -154 -145 0.84", "6 (6 O) 2.10 2.27 180 179 186 184 0.72", "7 (6 O) 2.12 2.33 -200 -196 -211 -220 0.47", "8 (5 O) 2.07 2.23 -206 -204 -217 -216 0.20", "9 (5 O) 2.06 2.35 -226 -223 -237 -244 0.19", "10 (5 O) 2.06 2.23 273 271 289 305 0.80", "11 (5 O) 2.08 2.30 243 238 255 264 0.56", "12 (5 O) 2.04 2.29 191 188 201 212 0.32", "13 (5 O) 2.12 2.25 -142 -137 -152 -164 0.82", "14 (6 O) 2.14 2.20 29 28 30 40 0.66", "15 (6 O) 2.04 2.33 170 168 180 183 0.43", "16 (5 O) 2.05 2.36 201 198 213 213 0.50", "17 (5 O) 2.08 2.20 126 125 134 152 0.55", "18 (5 O) 2.07 2.23 273 269 286 294 0.42", "19 (6 O) 2.06 2.53 -195 -194 -205 -214 0.65", "20 (5 O) 2.05 2.29 225 222 236 246 0.17", "21 (5 O) 2.04 2.30 -246 -245 -259 -268 0.93", "22 (6 O) 2.10 2.24 135 133 142 149 0.70", "23 (4 O) 2.04 2.10 -157 -155 -165 -186 0.90", "24 (6 O) 2.06 2.27 197 194 208 216 0.61", "25 (5 O) 2.11 2.20 195 193 204 223 0.96", "26 (5 O) 2.06 2.39 -309 -308 -326 -335 0.91", "27 (6 O) 2.06 2.41 230 228 240 227 0.71"], "mean_size_of_C_Q_MHz": {"all": {"r²SCAN": 191, "LAK": 189, "HSE06": 201, "semicore r²SCAN": 208}, "the 17 with 5 O": {"r²SCAN": 212, "LAK": 210, "HSE06": 224, "semicore r²SCAN": 233}, "the 9 with 6 O": {"r²SCAN": 165, "LAK": 163, "HSE06": 173, "semicore r²SCAN": 175}}}, "⁷¹Ga": {"columns": "the atom (and its neighbours), its shortest and longest bonds in Å, C_Q in MHz in r²SCAN, LAK, HSE06 and semicore r²SCAN, and η in r²SCAN", "rows": ["28 (4 O) 1.84 1.90 23.3 23.2 24.2 25.4 0.40", "29 (5 O) 1.86 2.33 15.4 15.9 16.1 16.4 0.93", "30 (4 O) 1.81 1.92 19.0 19.2 20.0 20.9 0.90", "31 (4 O) 1.82 1.86 -5.8 -6.0 -6.0 -6.3 0.20", "32 (4 O) 1.80 1.90 -18.4 -18.5 -19.4 -20.3 0.85", "33 (4 O) 1.82 1.88 15.8 15.8 16.2 17.3 0.60", "34 (4 O) 1.82 1.88 19.1 19.0 19.7 20.9 0.52", "35 (4 O) 1.81 1.88 -14.7 -14.8 -15.3 -16.1 0.78", "36 (5 O) 1.86 2.07 -9.7 -9.8 -10.1 -10.3 0.11", "37 (4 O) 1.81 1.86 -11.3 -11.2 -11.7 -12.0 0.43", "38 (5 O) 1.85 2.17 -17.7 -17.8 -18.1 -19.0 0.73", "39 (4 O) 1.84 1.89 27.0 27.0 27.9 29.4 0.04", "40 (4 O) 1.82 1.86 13.5 13.5 14.1 14.8 0.67", "41 (4 O) 1.84 1.93 17.4 17.3 17.9 19.6 0.34"], "mean_size_of_C_Q_MHz": {"all": {"r²SCAN": 16.3, "LAK": 16.3, "HSE06": 16.9, "semicore r²SCAN": 17.8}, "the 11 with 4 O": {"r²SCAN": 16.8, "LAK": 16.9, "HSE06": 17.5, "semicore r²SCAN": 18.5}, "the 3 with 5 O": {"r²SCAN": 14.2, "LAK": 14.5, "HSE06": 14.8, "semicore r²SCAN": 15.2}}}, "⁶⁷Zn": {"columns": "the atom (and its neighbours), its shortest and longest bonds in Å, C_Q in MHz in r²SCAN, LAK, HSE06 and semicore r²SCAN, and η in r²SCAN", "rows": ["42 (4 O) 1.92 2.06 -20.2 -20.4 -21.1 -21.2 0.46", "43 (4 O) 1.94 2.09 19.2 19.6 19.7 19.6 0.44", "44 (4 O) 1.89 2.06 -24.4 -24.6 -25.7 -25.8 0.47", "45 (4 O) 1.92 2.04 20.5 20.8 21.0 21.6 0.71", "46 (5 O) 2.01 2.16 16.9 17.4 16.9 17.5 0.59", "47 (4 O) 1.91 2.00 -18.3 -18.4 -19.1 -19.6 0.89", "48 (4 O) 1.85 2.08 -30.3 -30.3 -32.0 -30.3 0.59", "49 (4 O) 1.94 2.05 24.9 25.5 25.1 26.2 0.20", "50 (5 O) 1.98 2.20 19.2 19.6 19.3 20.1 0.66", "51 (4 O) 1.90 2.10 21.4 21.9 22.1 21.8 0.82", "52 (4 O) 1.94 2.03 26.3 26.8 26.4 27.9 0.20", "53 (4 O) 1.89 2.02 -15.7 -15.9 -16.4 -17.1 1.00", "54 (4 O) 1.88 2.04 32.9 33.5 33.1 34.9 0.55", "55 (4 O) 1.96 2.10 -20.4 -20.8 -21.4 -21.4 0.73", "56 (5 O) 1.95 2.09 -6.1 -6.2 -6.3 -6.1 0.43", "57 (4 O) 1.95 2.12 19.5 19.9 19.9 20.1 0.48", "58 (4 O) 1.96 2.06 38.3 39.0 38.7 39.1 0.32", "59 (4 O) 1.90 2.02 16.1 16.4 16.5 16.3 0.60", "60 (4 O) 1.94 2.05 13.5 13.7 13.7 14.4 0.63", "61 (5 O) 1.93 2.14 -11.8 -12.0 -12.5 -12.2 0.80", "62 (4 O) 1.91 2.00 -18.3 -18.6 -19.3 -18.7 0.33", "63 (4 O) 1.93 2.18 -18.9 -19.2 -19.6 -20.3 0.68", "64 (5 O) 2.01 2.40 16.9 17.3 17.1 18.0 0.83", "65 (4 O) 1.89 2.11 24.8 25.3 25.8 25.1 0.80", "66 (4 O) 1.87 2.23 31.2 32.0 31.6 32.4 0.69", "67 (4 O) 1.90 2.04 29.9 30.5 30.4 31.1 0.33", "68 (4 O) 1.91 2.04 16.1 16.3 16.4 16.7 0.65", "69 (4 O) 1.99 2.09 -10.4 -10.7 -11.1 -11.9 0.38"], "mean_size_of_C_Q_MHz": {"all": {"r²SCAN": 20.8, "LAK": 21.2, "HSE06": 21.4, "semicore r²SCAN": 21.7}, "the 23 with 4 O": {"r²SCAN": 22.2, "LAK": 22.6, "HSE06": 22.9, "semicore r²SCAN": 23.2}, "the 5 with 5 O": {"r²SCAN": 14.2, "LAK": 14.5, "HSE06": 14.4, "semicore r²SCAN": 14.8}}}, "¹⁷O": {"columns": "the atom (and its neighbours), its shortest and longest bonds in Å, C_Q in MHz in r²SCAN, LAK, HSE06 and semicore r²SCAN, and η in r²SCAN", "rows": ["70 (In2Zn) 1.91 2.06 4.88 4.48 5.17 4.88 0.65", "71 (In2Zn) 1.90 2.08 4.34 4.06 4.53 4.34 0.35", "72 (In2Zn2) 2.03 2.18 -3.03 -2.82 -3.25 -3.03 0.07", "73 (InZn3) 1.95 2.22 -1.38 -1.34 -1.45 -1.40 0.59", "74 (In2Ga) 1.81 2.18 4.68 4.30 4.95 4.68 0.69", "75 (InGaZn2) 1.98 2.19 2.39 2.31 2.44 2.38 0.79", "76 (In2Ga) 1.84 2.25 4.59 4.27 4.81 4.58 0.20", "77 (In4) 2.16 2.26 -2.72 -2.51 -2.91 -2.69 0.91", "78 (In2Zn) 1.92 2.10 5.27 4.85 5.54 5.25 0.86", "79 (In2GaZn) 2.01 2.27 -1.96 -1.78 -2.15 -1.96 0.91", "80 (GaZn2) 1.86 1.94 4.05 3.74 4.23 4.06 0.15", "81 (In3Zn) 2.06 2.18 -2.05 -1.84 -2.25 -2.04 0.83", "82 (InGa2Zn) 1.92 2.35 2.42 2.27 2.53 2.43 0.45", "83 (In3Zn) 2.06 2.19 -2.66 -2.47 -2.82 -2.64 0.70", "84 (In2Zn2) 1.98 2.27 6.07 5.71 6.35 6.06 0.58", "85 (InGa2) 1.83 2.18 5.03 4.72 5.26 5.05 0.56", "86 (In2GaZn) 1.90 2.39 -2.98 -2.83 -3.14 -2.98 0.82", "87 (In3Zn) 2.09 2.34 2.59 2.45 2.67 2.57 0.79", "88 (In2Zn2) 1.87 2.17 -2.24 -2.14 -2.34 -2.24 0.44", "89 (InGaZn2) 1.91 2.33 1.88 1.81 1.95 1.87 0.69", "90 (In2Ga) 1.84 2.15 5.93 5.65 6.12 5.93 0.36", "91 (InGaZn) 1.87 2.12 5.52 5.06 5.78 5.53 0.82", "92 (In3) 2.07 2.09 3.27 3.06 3.48 3.25 0.53", "93 (In2Ga2) 1.83 2.58 4.33 4.11 4.46 4.35 0.65", "94 (Zn4) 1.94 2.02 -1.98 -2.03 -1.97 -1.97 0.52", "95 (InZn3) 1.95 2.10 2.02 1.89 2.15 2.03 0.44", "96 (InZn3) 1.95 2.23 2.92 2.62 3.11 2.90 0.74", "97 (In2Ga) 1.83 2.22 4.85 4.50 5.09 4.85 0.30", "98 (In3Ga) 1.89 2.35 2.96 2.87 3.03 2.95 0.52", "99 (In2Zn2) 1.94 2.15 -1.57 -1.49 -1.60 -1.55 0.54", "100 (In2Zn2) 2.06 2.20 3.17 3.00 3.29 3.16 0.84", "101 (InZn3) 1.93 2.21 1.70 1.68 1.73 1.70 0.76", "102 (GaZn3) 1.88 2.06 3.04 2.90 3.13 3.04 0.95", "103 (In2GaZn) 1.87 2.38 3.57 3.40 3.66 3.56 0.48", "104 (InGaZn) 1.84 2.11 5.55 5.12 5.80 5.56 0.68", "105 (In4) 2.19 2.41 -2.60 -2.44 -2.78 -2.61 0.59", "106 (InGaZn) 1.86 2.17 4.42 4.06 4.66 4.43 0.19", "107 (In2Zn) 1.92 2.21 2.28 2.10 2.34 2.29 0.82", "108 (In3) 2.10 2.18 3.98 3.68 4.24 3.98 0.58", "109 (In2Zn2) 1.96 2.26 -3.04 -2.85 -3.26 -3.03 0.14", "110 (GaZn3) 1.91 2.06 3.14 -3.00 3.30 3.14 1.00", "111 (InGa2) 1.81 2.33 5.31 4.93 5.56 5.33 0.48", "112 (In2Zn) 1.93 2.19 5.43 4.99 5.74 5.43 0.19", "113 (In2Zn2) 1.99 2.21 2.34 2.23 2.46 2.33 0.67", "114 (Ga2Zn) 1.82 2.01 5.56 5.25 5.73 5.57 0.26", "115 (In2GaZn) 1.86 2.20 -1.59 -1.54 1.64 -1.59 0.86", "116 (In2Ga) 1.84 2.17 5.57 5.12 5.85 5.58 0.52", "117 (InGaZn2) 1.88 2.27 -2.57 -2.53 -2.67 -2.58 0.97", "118 (GaZn2) 1.83 2.00 2.19 2.02 2.30 2.19 0.51", "119 (In3Zn) 2.07 2.20 -2.93 -2.70 -3.13 -2.90 0.38", "120 (In2GaZn) 1.97 2.40 2.45 2.29 2.55 2.47 0.55", "121 (In2Zn2) 1.95 2.20 2.45 2.40 2.51 2.44 0.83", "122 (In2Zn2) 1.94 2.17 -1.90 -1.85 -1.86 -1.88 0.34", "123 (In2GaZn) 1.82 2.53 2.83 2.61 2.99 2.84 0.15", "124 (InGaZn2) 1.82 2.11 -2.88 -2.74 -3.01 -2.88 0.32", "125 (InGaZn2) 1.84 2.33 4.11 3.86 4.27 4.11 0.73", "126 (In2Ga) 1.86 2.17 5.27 5.04 5.45 5.28 0.56", "127 (Ga2Zn) 1.81 1.98 -4.53 -4.37 -4.66 -4.54 0.95", "128 (In2Zn2) 2.03 2.22 2.49 2.38 -2.67 2.48 0.98", "129 (InZn3) 1.96 2.19 -3.11 -2.93 -3.29 -3.10 0.21", "130 (InGaZn) 1.85 2.06 3.95 3.65 4.16 3.96 0.58", "131 (In3Zn) 2.06 2.23 -3.75 -3.50 -4.00 -3.73 0.60", "132 (In2Zn2) 1.96 2.20 -2.33 -2.20 -2.53 -2.32 0.41", "133 (InGaZn) 1.84 2.05 5.57 5.05 5.85 5.57 0.07", "134 (InGaZn2) 1.89 2.36 2.88 2.77 3.02 2.89 0.71", "135 (In4) 2.10 2.29 -2.82 -2.58 -3.01 -2.81 0.27", "136 (In2GaZn) 1.85 2.30 -3.48 -3.31 -3.63 -3.49 0.59", "137 (Ga2Zn) 1.83 1.95 3.26 2.93 3.44 3.28 0.30", "138 (In3) 2.04 2.07 4.54 4.22 4.78 4.51 0.35", "139 (In3Ga) 1.86 2.35 -2.18 -2.00 -2.29 -2.19 0.95", "140 (In2Ga) 1.84 2.18 4.86 4.50 5.12 4.87 0.69", "141 (In2Zn2) 2.04 2.13 -2.41 -2.21 -2.62 -2.41 0.45", "142 (InZn2) 1.89 2.05 5.90 5.56 6.07 5.90 0.34", "143 (GaZn2) 1.82 2.00 -2.14 -1.98 -2.29 -2.15 0.81", "144 (In3Zn) 2.10 2.22 -2.58 -2.35 -2.81 -2.57 0.06", "145 (InGaZn) 1.82 2.17 5.26 4.84 5.50 5.28 0.44", "146 (InGaZn) 1.86 2.08 5.83 5.48 6.03 5.82 0.46", "147 (InGa2) 1.84 2.20 5.51 5.23 5.66 5.51 0.23", "148 (InGa2) 1.83 2.09 5.43 5.16 5.58 5.44 0.06", "149 (In2Zn2) 1.97 2.30 -1.51 -1.33 -1.64 -1.52 0.43", "150 (In3) 2.04 2.14 2.32 2.05 2.48 2.33 0.23", "151 (InGa2Zn) 1.88 2.29 1.27 1.11 1.36 1.29 0.60", "152 (In2Zn) 1.91 2.08 4.80 4.43 5.09 4.80 0.23", "153 (InGaZn) 1.86 2.14 5.23 4.91 5.43 5.23 0.23", "154 (InGaZn2) 1.88 2.23 -2.32 -2.22 -2.42 -2.33 0.47", "155 (InZn3) 1.92 2.13 -1.98 -1.87 -2.06 -1.97 0.46", "156 (InGaZn2) 1.96 2.18 -1.94 -1.72 -2.15 -1.94 0.75", "157 (InGaZn) 1.80 2.10 -3.43 -3.21 -3.60 -3.45 0.96", "158 (InZn2) 1.94 2.07 -2.19 -2.17 -2.17 -2.18 0.84", "159 (GaZn3) 1.90 2.05 3.04 2.94 3.15 3.04 0.82", "160 (In3Zn) 1.99 2.17 -1.98 -1.83 -2.09 -1.98 0.69"], "mean_size_of_C_Q_MHz": {"all": {"r²SCAN": 3.42, "LAK": 3.2, "HSE06": 3.58, "semicore r²SCAN": 3.42}, "the 38 with 3 metals": {"r²SCAN": 4.55, "LAK": 4.23, "HSE06": 4.75, "semicore r²SCAN": 4.55}, "the 53 with 4 metals": {"r²SCAN": 2.61, "LAK": 2.46, "HSE06": 2.75, "semicore r²SCAN": 2.61}}}, "run_times": ["r²SCAN ground state, with core levels and field gradients, in VASP (161 atoms): 564 s on 16 vCPUs (AMD EPYC).", "LAK ground state, with core levels and field gradients, in VASP (161 atoms): 592 s on 16 vCPUs (Intel Xeon).", "HSE06 ground state, with core levels and field gradients, in VASP (161 atoms): 3,333 s on 16 vCPUs (AMD EPYC).", "semicore r²SCAN ground state, with core levels and field gradients, in VASP (161 atoms): 3,418 s on 16 vCPUs (AMD EPYC)."]}